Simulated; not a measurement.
{"title": "On MgCl₂(10-14), one Mg atom takes 1 N₂H₄", "sort": "ligand addition", "process": "A model of a step in thermal atomic layer etching. Materials and reagents are varied systematically, so this pair needn't be a known or workable etch.", "surface": "MgCl₂(10-14). The reacting atom is one of the top Mg atoms, chosen for its low coordination. It starts with 5 Cl as neighbours, of which no Cl is terminal.", "notation": "Each energy is that of its equation's right side less the left, so it's negative where energy is released. What isn't in square brackets is a gas.", "series": [{"series": "On chlorides, heavier halides and chlorinated surfaces, a metal atom takes 1 N₂H₄", "what_changes": "the surface", "here": "MgCl₂(10-14)"}, {"series": "On the (10-14) face of a dichloride of the CdCl₂ type, a metal atom takes 1 N₂H₄", "what_changes": "the compound", "here": "MgCl₂"}, {"series": "On MgCl₂(10-14), one Mg atom takes 1 of a neutral base", "what_changes": "the ligand", "here": "N₂H₄"}, {"series": "On MgCl₂(10-14), one Mg atom takes one N₂H₄ after another", "what_changes": "their number", "here": 1}], "method": {"slab": "The slab was cut from the crystal, at r²SCAN+rVV10's lattice, as a stoichiometric and nonpolar one whose ending the learned potential PET-MAD chose. Both its sides were relaxed in r²SCAN+rVV10 before its lowest atoms were held. For this record DFT relaxed all but the 18 held atoms of the slab's 72 (Mg₂₄Cl₄₈), in a periodic cell of 13.03 by 13.03 Å at 113° (1.56 nm²) that is 27.5 Å high.", "dft": "Plane-wave PAW DFT in our DFT code, with a cutoff of 570 eV (around which the plane waves fade out), the Γ point alone, Gaussian smearing of 0.02 eV and a dipole correction. Each gas is one molecule in a box, at the same cutoff. Structures were converged on r²SCAN+rVV10's own forces, to 0.03 eV/Å unless a doubt says otherwise, by our optimiser, in which a learned potential only chooses the next point. Each energy is then a single point with a search for lower electronic states, magnetic ones included. The values in HSE06-D3(BJ), rev-vdW-DF2, RPBE and ωB97M-V are such single points on r²SCAN+rVV10's structures, and not those methods' own minima or saddles. RPBE has no dispersion term, so can put a state that dispersion binds, as it does a large adsorbed molecule, far too high.", "search": "Each changed surface was searched with the potential PET-MAD-S 1.6, learned from r²SCAN without spin, with D3(BJ) added, in 144 to 480 relaxations from random starts, short hot dynamics, ligands placed anew and hops of anions. Only forms in which every ligand is whole and bonded to the reacting atom, and no other metal atom has moved by over 1.6 Å, were counted. Those counts include a deeper search, from new starts and with more moves of anions, for the surface without its Mg atom and 2 Cl. The vacancy was also searched without the limit on moves, which gained 0.1 eV at most. More starts were then made from these states' forms and their relatives' (with other ligands, or more or fewer, on this slab or a like one), and most were first relaxed and ranked with a second learned potential. Such a start led DFT to the given form of [the surface with 1 N₂H₄ on its Mg atom]. This record's counts and times leave out that ranking, and the starts that weren't kept. Molecules' shapes and spins were searched with the learned potential OrbMol-v2. DFT relaxed the lowest one or few of each, and its own lowest is given. A lower form may exist.", "crystal": "The bulk crystal is MgCl₂ in the space group R-3m, relaxed in r²SCAN+rVV10, with a 7×7×7 mesh of k-points."}, "known_errors": ["This sort of step hasn't been checked against measurements on surfaces.", "A search with twice the effort and another seed led DFT to a form of one of the changed surfaces over 0.1 eV lower in 11 of 46 repeated cases (by up to 1.33 eV). Those repeats were made without any deeper search. On halides, slabs with 1.5 to 2.1 times the atoms changed 12 cases' energies by 0.076 eV on average (2.1% of their mean size), and by at most 0.22. VASP, on the same structures and where it found the same total moments, changed 26 cases' energies by 0.035 eV on average (1.3% of their mean size), and by at most 0.18. A finer k-mesh changed 24 cases' energies by 0.007 eV on average (0.2% of their mean size), and by at most 0.08.", "With two or more ligands on the atom, one search alone can miss a far lower form. ", "Molecules and crystals passed our check of the changes between like cases, against measured or tabulated enthalpies, which include the vibrations that these energies lack. r²SCAN+rVV10's mean errors, with their shares of the enthalpies' mean size, were 0.17 eV (5%) for 19 sublimations of halides, 0.10 eV (9%) for 13 gaseous dimers and adducts, 0.31 eV (33%) for 9 gas reactions that each exchange two to four F for Cl (half of it from InF₃ alone) and 0.33 eV (35%) for 4 reactions that form gaseous acetylacetonates. In the first two groups its values mostly lie above the enthalpies. On r²SCAN+rVV10's structures the four shares were 4, 8, 50 and 52% in HSE06-D3(BJ); 11, 10, 39 and 46% in rev-vdW-DF2; 43, 42, 41 and 53% in RPBE; 4, 5, 35 and 24% in ωB97M-V.", "Energies are electronic ones, extrapolated to no smearing, with no zero-point, thermal or entropy terms and no spin–orbit coupling. They hold for this slab and coverage, and the slab's size wasn't varied for this case.", "These are differences between minima. No barrier was calculated, nor any decomposition of the ligands, and each gas is the one written molecule, though some would condense or form larger ones."], "values": [{"quantity": "energy to take up the last ligand", "definition": "[the starting surface] + N₂H₄ → [the surface with 1 N₂H₄ on its Mg atom]", "eV": {"r²SCAN+rVV10": -1.31, "HSE06-D3(BJ)": -1.24, "rev-vdW-DF2": -1.17, "ωB97M-V": -1.28}}, {"quantity": "energy for the atom to leave with its ligands", "definition": "[the surface with 1 N₂H₄ on its Mg atom] → [the surface without its Mg atom and 2 Cl] + MgCl₂(N₂H₄)", "eV": {"r²SCAN+rVV10": 3.3, "HSE06-D3(BJ)": 3.37, "rev-vdW-DF2": 2.96, "RPBE": 1.44, "ωB97M-V": 3.33}, "agreement": "The 4 methods with dispersion agree on the sign, and span 0.41 eV, or 12% of r²SCAN+rVV10's value. RPBE, without dispersion, has the same sign as r²SCAN+rVV10."}, {"quantity": "energy for the atom to leave as its plain halide", "definition": "[the starting surface] → [the surface without its Mg atom and 2 Cl] + MgCl₂", "eV": {"r²SCAN+rVV10": 3.39, "HSE06-D3(BJ)": 3.48, "rev-vdW-DF2": 3.07, "RPBE": 1.98, "ωB97M-V": 3.39}, "agreement": "The 4 methods with dispersion agree on the sign, and span 0.41 eV, or 12% of r²SCAN+rVV10's value. RPBE, without dispersion, has the same sign as r²SCAN+rVV10."}, {"quantity": "energy of the whole removal from this site", "definition": "[the starting surface] + N₂H₄ → [the surface without its Mg atom and 2 Cl] + MgCl₂(N₂H₄)", "eV": {"r²SCAN+rVV10": 1.98, "HSE06-D3(BJ)": 2.12, "rev-vdW-DF2": 1.8, "RPBE": 0.92, "ωB97M-V": 2.05}, "agreement": "The 4 methods with dispersion agree on the sign, and span 0.32 eV, or 16% of r²SCAN+rVV10's value. RPBE, without dispersion, has the same sign as r²SCAN+rVV10."}, {"quantity": "energy of the whole removal from the bulk crystal", "definition": "[one Mg atom's share of the bulk crystal] + N₂H₄ → MgCl₂(N₂H₄)", "eV": {"r²SCAN+rVV10": 1.31, "HSE06-D3(BJ)": 1.43, "rev-vdW-DF2": 1.14, "RPBE": 0.46, "ωB97M-V": 1.36}, "agreement": "The 4 methods with dispersion agree on the sign, and span 0.29 eV, or 22% of r²SCAN+rVV10's value. RPBE, without dispersion, has the same sign as r²SCAN+rVV10."}], "notes": ["With 1 N₂H₄, 1 of the surface's own Cl has gone to a new site, and that state's energy includes this, on which the methods can differ much."], "states": {"about": "All of these are r²SCAN+rVV10's, unless a key names another method. An atom's number is its place in the cell, and a bonded neighbour is any atom within about 1.3 times the sum of the covalent radii. A slab's gap and edges are those of the whole thin slab at its k-points, surface states and underside included, so they aren't the material's own. Where a molecule has no bound empty level, its LUMO is a state of its box. The dipole is the whole cell's, and is positive where its positive end is on top. Numbers differ from state to state. Positions are those of the reacting atom, its ligands and their bonded neighbours, or of the atoms around a vacancy, with the vacuum along +z.", "each": [{"state": "the starting surface", "formula": "Mg₂₄Cl₄₈", "bonded_neighbours_Å": {"Mg24": "Cl66 2.39, Cl61 2.39, Cl48 2.44, Cl58 2.56, Cl59 2.56"}, "bonds_that_tie_it_to_the_surface_Å": {"Mg24": [2.39, 2.39, 2.44, 2.56, 2.56]}, "bader_charges_e": {"Mg24": 1.74}, "gap_eV": {"r²SCAN+rVV10": 6.11, "HSE06-D3(BJ)": 6.69}, "band_edges_from_the_vacuum_eV": {"r²SCAN+rVV10": {"highest_filled": -7.84, "lowest_empty": -1.73}, "HSE06-D3(BJ)": {"highest_filled": -8.43, "lowest_empty": -1.74}}, "dipole_e_Å": 0.01, "positions_Å": "Mg24 9.83 1.74 13.87; Cl48 9.98 1.96 11.45; Cl58 9.31 4.24 13.98; Cl59 12.34 2.24 13.98; Cl61 10.53 -0.49 14.39; Cl66 7.51 1.51 14.39"}, {"state": "the surface with 1 N₂H₄ on its Mg atom", "formula": "Mg₂₄N₂H₄Cl₄₈", "other_starts_relaxed_by_dft_lie_higher_by_eV": [0.11, 0.13, 0.14], "bonded_neighbours_Å": {"Mg24": "N73 2.15, Cl61 2.41, Cl48 2.46, Cl58 2.46, Cl59 2.49"}, "bonds_that_tie_it_to_the_surface_Å": {"Mg24": [2.41, 2.46, 2.46, 2.49]}, "ligands'_bonds_to_metal_atoms_Å": ["N₂H₄: N73–Mg24 2.15, N74–Mg23 2.20"], "rise_from_its_starting_place_Å": 0.11, "bader_charges_e": {"Mg24": 1.73, "N73": -0.87, "sum over the ligands": -0.02}, "gap_eV": {"r²SCAN+rVV10": 4.76, "HSE06-D3(BJ)": 5.39}, "band_edges_from_the_vacuum_eV": {"r²SCAN+rVV10": {"highest_filled": -7.02, "lowest_empty": -2.26}, "HSE06-D3(BJ)": {"highest_filled": -7.65, "lowest_empty": -2.26}}, "dipole_e_Å": -0.48, "positions_Å": "Mg23 6.72 3.79 14.32; Mg24 10.06 1.77 13.98; Cl48 9.99 1.89 11.53; Cl58 9.35 4.12 14.00; Cl59 12.49 2.28 13.97; Cl61 10.74 -0.45 14.63; N73 8.09 1.10 14.52; N74 7.02 1.69 13.75; H75 7.91 1.44 15.48; H76 8.01 0.08 14.51; H77 6.14 1.21 13.96; H78 7.21 1.51 12.77"}, {"state": "N₂H₄", "formula": "N₂H₄", "other_starts_relaxed_by_dft_lie_higher_by_eV": [0.12], "bader_charges_e": {"N1": -0.69}}, {"state": "the surface without its Mg atom and 2 Cl", "formula": "Mg₂₃Cl₄₆", "bonded_neighbours_Å": {"Cl46": "Mg20 2.39, Mg17 2.39", "Cl63": "Mg23 2.30, Mg17 2.50", "Cl57": "Mg15 2.29, Mg20 2.50", "Mg17": "Cl46 2.39, Cl63 2.50, Cl49 2.51, Cl56 2.58, Cl44 2.59, Cl32 2.61", "Mg23": "Cl63 2.30, Cl62 2.34, Cl56 2.39, Cl54 2.40", "Mg15": "Cl57 2.29, Cl59 2.34, Cl47 2.39, Cl58 2.40", "Cl56": "Mg23 2.39, Mg14 2.50, Mg17 2.58", "Mg14": "Cl44 2.46, Cl31 2.47, Cl40 2.47, Cl56 2.50, Cl41 2.53, Cl54 2.54"}, "gap_eV": {"r²SCAN+rVV10": 5.61, "HSE06-D3(BJ)": 6.21}, "dipole_e_Å": 0.23, "positions_Å": "Mg14 6.40 6.47 11.41; Mg15 13.34 -0.01 13.90; Mg17 9.42 4.27 11.63; Mg23 6.79 4.21 13.86; Cl46 9.98 1.95 11.47; Cl56 6.86 4.01 11.48; Cl57 12.39 2.07 14.11; Cl63 9.07 4.16 14.10"}, {"state": "MgCl₂(N₂H₄)", "formula": "MgN₂H₄Cl₂", "bonded_neighbours_Å": {"Mg1": "N4 2.14, Cl3 2.20, Cl2 2.22"}, "bader_charges_e": {"Mg1": 1.71, "Cl2": -0.86, "Cl3": -0.87, "N4": -0.84}, "homo_lumo_gap_eV": {"r²SCAN+rVV10": 5.97, "HSE06-D3(BJ)": 6.38}, "positions_Å": "Mg1 7.99 7.63 9.44; Cl2 6.47 7.93 7.85; Cl3 8.51 7.31 11.56; N4 9.80 7.88 8.34; N5 9.66 7.16 7.10; H6 10.57 7.45 8.86; H7 10.06 8.86 8.19; H8 10.35 7.48 6.43; H9 8.73 7.38 6.75"}, {"state": "MgCl₂", "formula": "MgCl₂", "bonded_neighbours_Å": {"Mg1": "Cl3 2.17, Cl2 2.17"}, "bader_charges_e": {"Mg1": 1.7, "Cl3": -0.85}}]}, "run_times": ["r²SCAN+rVV10 relaxation in our DFT code, with the learned potential PET-MAD choosing the steps, 7 runs (69 to 78 atoms): 32 to 129 s each on 16 vCPUs (AMD EPYC, Intel Xeon, Intel Xeon Platinum 8488C).", "r²SCAN+rVV10 single point in our DFT code, with a search for lower electronic states, 7 runs (69 to 78 atoms): 41 to 123 s each on 16 vCPUs (AMD EPYC, AMD EPYC 9755, Intel Xeon).", "search for low forms with the learned potential PET-MAD and D3(BJ), 5 runs (69 to 78 atoms): 511 to 1,214 s each on 16 vCPUs (AMD EPYC, Intel Xeon).", "search for low forms with the learned potential PET-MAD and D3(BJ) (72 atoms): 711 s on 32 vCPUs (AMD EPYC).", "rev-vdW-DF2 single point in our DFT code, with a search for lower electronic states, 4 runs (69 to 78 atoms): 30 to 91 s each on 16 vCPUs (AMD EPYC, AMD EPYC 9755).", "RPBE single point in our DFT code, with a search for lower electronic states, 4 runs (69 to 78 atoms): 20 to 49 s each on 16 vCPUs (AMD EPYC, AMD EPYC 9755).", "HSE06-D3(BJ) single point in our DFT code, with a search for lower electronic states, 3 runs (69 to 72 atoms): 12 to 16 s each on one H200.", "ωB97M-V single point in our DFT code, with a search for lower electronic states, 3 runs (69 to 72 atoms): 26 to 29 s each on one H200.", "HSE06-D3(BJ) single point in our DFT code, with a search for lower electronic states (78 atoms): 23 s on one H100.", "ωB97M-V single point in our DFT code, with a search for lower electronic states (78 atoms): 31 s on one H100.", "search for a molecule's low forms with the learned potential OrbMol-v2, 3 runs (3 to 9 atoms): 8 to 41 s each on 8 vCPUs (AMD EPYC).", "r²SCAN+rVV10 relaxation of a molecule in our DFT code, with the learned potential OrbMol-v2 choosing the steps, 4 runs (3 to 9 atoms): 14 to 46 s each on 16 vCPUs (AMD EPYC, Intel Xeon).", "r²SCAN+rVV10 single point of a molecule in our DFT code, with a search for lower electronic states, 4 runs (3 to 9 atoms): 27 to 173 s each on 8 vCPUs (AMD EPYC, Intel Xeon).", "rev-vdW-DF2 single point of a molecule in our DFT code, with a search for lower electronic states, 3 runs (3 to 9 atoms): 24 to 48 s each on 8 vCPUs (AMD EPYC).", "RPBE single point of a molecule in our DFT code, with a search for lower electronic states, 3 runs (3 to 9 atoms): 12 to 53 s each on 8 vCPUs (AMD EPYC, Intel Xeon).", "HSE06-D3(BJ) single point of a molecule in our DFT code, with a search for lower electronic states, 3 runs (3 to 9 atoms): 21 to 60 s each on 8 vCPUs (AMD EPYC).", "ωB97M-V single point of a molecule in our DFT code, with a search for lower electronic states, 2 runs (3 to 6 atoms): 52 to 74 s each on 8 vCPUs (AMD EPYC).", "a run of our DFT code that needed more memory (9 atoms): 103 s on 8 vCPUs (Intel Xeon).", "ωB97M-V single point of a molecule in our DFT code, with a search for lower electronic states (9 atoms): 83 s on 16 vCPUs (AMD EPYC).", "r²SCAN+rVV10 single point of the bulk crystal in our DFT code, with a search for lower electronic states (3 atoms): 4 s on 16 vCPUs (AMD EPYC).", "rev-vdW-DF2 single point of the bulk crystal in our DFT code, with a search for lower electronic states (3 atoms): 4 s on 16 vCPUs (AMD EPYC).", "RPBE single point of the bulk crystal in our DFT code, with a search for lower electronic states (3 atoms): 4 s on 16 vCPUs (AMD EPYC).", "HSE06-D3(BJ) single point of the bulk crystal in our DFT code, with a search for lower electronic states (3 atoms): 69 s on 16 vCPUs (AMD EPYC).", "ωB97M-V single point of the bulk crystal in our DFT code, with a search for lower electronic states (3 atoms): 16 s on one H200."]}